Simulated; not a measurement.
{"formula": "CrMnRuSn", "space_group": "F-43m", "property": "magnetocrystalline anisotropy and orbital moments", "method": {"name": "r²SCAN with spin–orbit coupling, by second variation with a local stand-in for r²SCAN's exchange–correlation kernel in the spins' response", "program": "dft", "known_error": "We haven't tested its orbital moments against measurements."}, "notes": ["Orbital moments are means over a site's atoms, within atomic spheres, in second variation, and positive where parallel to the atom's spin.", "The finest k-mesh has 729 points, with 47 empty bands and a smearing of 0.1 eV.", "The remaining notes are on the crystal's structure and ground state.", "r²SCAN can give a metal moments that are too large, or that the real one lacks, and can choose the wrong order."], "structure": {"cell": {"a": 6.272}, "sites": [["Cr", "4a", 0, 0, 0], ["Mn", "4c", 0.25, 0.25, 0.25], ["Ru", "4b", 0.5, 0.5, 0.5], ["Sn", "4d", 0.75, 0.75, 0.75]], "relaxed_in": "r²SCAN", "starting_structure": "a calculated one from the Alexandria database"}, "values": {"anisotropy_constant_MJ_per_m3": null, "spin_magnetisation_T": 0.2, "orbital_moments_μB": {"spins along a": {"Cr": -0.008, "Mn": 0.014}}}, "ground_state": {"method": "r²SCAN", "program": "dft", "energy_above_hull_meV_per_atom": 0, "magnetic_order": "ferrimagnetic"}, "notes_on_the_results": {"notes": ["In the calculated order, spins are opposed in all of the Cr–Mn pairs at 2.72 Å. The real crystal's pattern can be another.", "Spin–orbit coupling is added to the collinear state by second variation. In r²SCAN the spin moments within atomic spheres are Cr −3.12, Mn 3.86, Ru 0.37, Sn 0.04 μB.", "The crystal and its order are cubic, so to second order in the coupling no direction is favoured. The fourth-order constant that is left isn't calculated. In a metal it is usually some hundredths of a MJ/m³, but can be much more where an atom has a large orbital moment."]}, "run_times": {"this_property": ["r²SCAN single point with force-theorem magnetic anisotropy (4 atoms, 9×9×9 k-mesh, spin-polarised): 38 s on 4 vCPUs (AMD EPYC)."]}}